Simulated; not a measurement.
{"formula": "Cs2PuI2Cl4", "space_group": "C2/m", "property": "effective masses", "method": {"name": "r²SCAN+rVV10 without spin–orbit coupling or phonons, as the bare bands' conductivity masses, averaged over each edge's carriers at 300 K", "program": "The DFT code and BoltzTraP2 26.3.1", "known_error": "We have no test on magnets or on bands as narrow as its electrons', whose masses depend strongly on the functional, and whose real carriers often hop as small polarons."}, "notes": ["A carrier's mass is the harmonic mean over directions.", "The distance to the next band is the least at one k-point, among the states within 0.1 eV of the edge.", "The moments are held in their order, which a real crystal may have lost at 300 K. Another order, even of nearly the same energy, can halve or double a heavy mass.", "Values are capped at 50 mₑ. A heavier mass is only rough, and the interpolation's noise can make it far too light.", "In reality an actinide's 5f bands are much changed by spin–orbit coupling and by correlation, which are left out, so the figures for any edge that is made of them are only a rough guide.", "The remaining notes are on the crystal's structure and ground state.", "A partly filled 5f shell has several states in r²SCAN, and a calculation can end in one that is up to 0.1 eV per atom above the lowest, with another gap and another ranking of the magnetic orders.", "r²SCAN puts the filled 5f levels of plutonium too high and the empty ones too low, so the real gap may be much wider than r²SCAN's, as it was by 1.5 to 2 eV in our tests of three dioxides.", "r²SCAN+rVV10 can choose the wrong magnetic order, or give one to a crystal that really has none."], "caution": "Some of these results are doubtful; see the notes after them.", "values": {"electron_mass_mₑ": 13, "electron_masses_by_direction_mₑ": {"at 17° from the normal to the ab plane": 6.1, "along b": 17, "at 17° from a": "over 50"}, "electron_density_of_states_mass_mₑ": 8.5, "effective_density_of_conduction_states_at_300_K_per_cm3": 6.2e+20, "distance_to_the_next_conduction_band_of_its_spin_eV": 0.22, "hole_mass_mₑ": 3.0, "hole_masses_by_direction_mₑ": {"at 17° from the normal to the ab plane": 1.3, "along b": 3.8, "at 17° from a": "over 50"}, "hole_density_of_states_mass_mₑ": 3.4, "effective_density_of_valence_states_at_300_K_per_cm3": 1.6e+20, "distance_to_the_next_valence_band_of_its_spin_eV": 0.16}, "structure": {"cell": {"a": 13.144, "b": 7.888, "c": 7.921, "beta": 125.92}, "sites": [["Cs", "4i", 0.2471, 0, 0.7335], ["Pu", "2a", 0, 0, 0], ["I", "4i", 0.2802, 0, 0.26], ["Cl", "8j", 0.013, 0.2289, 0.247]], "relaxed_in": "r²SCAN+rVV10", "starting_structure": "a calculated one, made by putting other elements into a structure from the Materials Project or the Crystallography Open Database and relaxing it with the learned potential PET-OMat"}, "ground_state": {"method": "r²SCAN+rVV10", "program": "dft", "energy_above_hull_meV_per_atom": 21, "magnetic_order": "antiferromagnetic"}, "notes_on_the_results": {"notes": ["Electrons: 6.09 mₑ at 17° from the normal to the ab plane, 17.2 along b and 9000 at 17° from a, with a harmonic mean of 13.5. Their density-of-states mass, with all bands and valleys, is 8.51 mₑ. At the edge's own wavevector, the next band of its spin lies 0.36 eV higher. Among the states within 0.1 eV of the edge, that vertical distance falls to about 0.22 eV.", "Holes: 1.33 mₑ at 17° from the normal to the ab plane, 3.82 along b and 370 at 17° from a, with a harmonic mean of 2.95. Their density-of-states mass, with all bands and valleys, is 3.41 mₑ. At the edge's own wavevector, the next band of its spin lies 0.22 eV lower. Among the states within 0.1 eV of the edge, that vertical distance falls to about 0.16 eV.", "The gap of these bands, 0.85 eV, is well under HSE06's, 1.91, so their edges may be other states than the real ones, or have other shapes.", "The magnetic cell is twice as large as the crystal's primitive cell. That folds the bands, so the next band can be the same one, brought from another wavevector.", "The remaining notes are on the crystal's structure and ground state.", "The ground state's moments on plutonium are the spins alone, without the orbital moments that spin–orbit coupling brings. The real moments on plutonium, and their order, may be quite different, or they may vanish."]}, "run_times": {"this_property": ["r²SCAN+rVV10 single point with band energies, 5 runs (18 atoms, 64 k-points, spin-polarised): from 2.0 min (bands at 30 k-points) to 6.7 min (bands at 320 k-points) on 16 vCPUs, summing to 17 min.", "BoltzTraP2, band interpolation and Boltzmann transport (18 atoms, 18 bands, 305 irreducible k-points): 5 s on 4 vCPUs (AMD EPYC).", "Together these used 4.5 vCPU-hours."]}}